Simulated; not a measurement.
{"formula": "Mg2Au3Zn4", "space_group": "C2/m", "property": "relaxed structure and formation energy", "method": {"name": "r²SCAN", "program": "our DFT code", "known_error": "On alloys and other crystals with few anions or none in our tests, it missed measured formation enthalpies by 0.05 eV per atom and volumes by 1.5% on average. Its competing phases and elements may have used any of our builds. Put on one zero, their energies agreed within 0.13 meV per atom in nine of ten, but about one magnetic run in fifty ended in another state."}, "notes": ["A learned potential took the relaxation's first steps, and DFT finished it. No distortion of lower symmetry was looked for, except any that an order of spins or orbitals brings, so the crystal may be unstable against one.", "The values with spin–orbit coupling rest on a further run, with no atom moved. All the others leave it out. In our tests on six compounds, our DFT code and VASP differed by 0.01 eV per atom on average in the coupling's effect on the formation energy.", "The hull is built from a list of measured and predicted phases of these elements, in the same method. Most of those were relaxed by a learned potential and then loosely by DFT, which in a few left the potential's cell as it was.", "In our tests the cohesive energies of 22 transition metals missed by 0.4 eV per atom on average, and a compound carries its elements' errors in proportion.", "The states at the Fermi level are averaged over about 0.1 eV.", "A label such as Au1 counts that element's sites, in the structure's order.", "The formation energy is relative to hcp Mg, fcc Au and hcp Zn.", "Our list of phases has no other structure of this formula, so none was compared."], "structure": {"cell": {"a": 8.837, "b": 3.996, "c": 8.454, "beta": 106.57}, "sites": [["Mg", "4i", 0.34, 0, 0.773], ["Au", "2a", 0, 0, 0], ["Au", "4i", 0.3274, 0, 0.4218], ["Zn", "4i", 0.0002, 0, 0.6579], ["Zn", "4i", 0.3293, 0, 0.1044]], "relaxed_in": "r²SCAN", "before_relaxation": {"source": "a calculated one from the Alexandria database", "space_group": "C2/m", "cell": {"a": 9.029, "b": 4.022, "c": 8.544, "beta": 106.66}, "sites": [["Mg", "4i", 0.3386, 0, 0.7725], ["Au", "2a", 0, 0, 0], ["Au", "4i", 0.3286, 0, 0.4242], ["Zn", "4i", 0.0002, 0, 0.6591], ["Zn", "4i", 0.3306, 0, 0.1053]]}}, "values": {"formation_energy_eV_per_atom": -0.294, "energy_above_hull_meV_per_atom": 62, "cohesive_energy_eV_per_atom": 2.47, "band_gap_eV": 0.0, "states_at_fermi_level_per_eV_per_atom": 0.2, "unenhanced_sommerfeld_coefficient_mJ_per_K2_per_mol_of_atoms": 0.48, "density_g_per_cm3": 10.46, "volume_Å3_per_atom": 15.9, "magnetic_order": "none", "formation_energy_with_spin_orbit_eV_per_atom": -0.31, "band_gap_with_spin_orbit_eV": 0.0, "states_at_fermi_level_with_spin_orbit_per_eV_per_atom": 0.2, "dimensions_of_bonding": 3, "is_polar": false, "nearest_neighbours_Å": {"Zn–Zn": 2.67, "Au–Zn": 2.69, "Mg–Au": 2.74}, "neighbours": {"Mg": "5 Au (2 at 2.74, 2 at 2.85 and 1 at 2.94 Å) and 7 Zn at 2.78 to 2.88 Å [cuboctahedron]", "Au1": "8 Zn (6 at 2.79 and 2 at 2.89 Å) and 4 Mg at 2.85 Å [cuboctahedron]", "Au2": "6 Zn at 2.69 to 2.93 Å, 3 Mg (2 at 2.74 and 1 at 2.94 Å) and 3 Au (2 at 2.94 and 1 at 2.96 Å) [cuboctahedron]", "Zn1": "3 Zn (1 at 2.67 and 2 at 2.93 Å), 6 Au at 2.71 to 2.93 Å and 3 Mg (2 at 2.78 and 1 at 2.88 Å) [cuboctahedron]", "Zn2": "4 Au (1 at 2.69 and 3 at 2.79 Å), 4 Zn (2 at 2.77 and 2 at 2.93 Å) and 4 Mg (1 at 2.81, 1 at 2.83 and 2 at 2.86 Å) [cuboctahedron]"}, "shortest_distances_of_other_pairs_Å": {"Mg–Mg": 4.0}, "lowest_mixture_of_other_formulas": [{"formula": "AuZn3", "space_group": "Pm-3n", "share_of_atoms": 0.444, "formation_energy_eV_per_atom": -0.18, "structure_is_from": "the Materials Project"}, {"formula": "MgAuZn", "space_group": "Cmcm", "share_of_atoms": 0.333, "formation_energy_eV_per_atom": -0.421, "structure_is_from": "Alexandria"}, {"formula": "MgAu", "space_group": "Pm-3m", "share_of_atoms": 0.222, "formation_energy_eV_per_atom": -0.61, "structure_is_from": "the Materials Project"}], "energy_above_that_mixture_meV_per_atom": 62}, "notes_on_the_results": {"notes": ["No lower state came from starting with parallel spins."]}, "run_times": {"relaxation_and_ground_state": ["The learned potential PET-MAD, first guess at the structure, which DFT may not use (9 atoms): 17 s on 4 vCPUs (AMD EPYC).", "Our DFT code, r²SCAN single point, 2 runs (9 atoms): 9 s (240 k-points, light settings) and 13 s (72 k-points, spin-polarised) on 4 vCPUs (AMD EPYC).", "Our DFT code, r²SCAN single point, 3 runs (9 atoms): from 6 s to 10 s (both of those: 240 k-points, spin-polarised, light settings) on 16 vCPUs (AMD EPYC), summing to 25 s.", "Our DFT code, r²SCAN relaxation, 2 runs (9 atoms): 15 s (640 k-points, 6 steps) and 18 s (288 k-points, 11 steps) on 16 vCPUs (AMD EPYC).", "Our DFT code, r²SCAN single point with band energies (9 atoms, 300 k-points, bands at 432 k-points): 15 s on 16 vCPUs (AMD EPYC).", "Our DFT code, r²SCAN single point with density of states (9 atoms, 144 k-points, 1,152-point k-mesh for the density of states): 10 s on 16 vCPUs (AMD EPYC).", "Our DFT code, r²SCAN+SOC single point with density of states (9 atoms, 144 k-points, 1,152-point k-mesh for the density of states): 37 s on 16 vCPUs (AMD EPYC).", "Together these used 35 vCPU-minutes."]}}